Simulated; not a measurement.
{"formula": "CdZn2S3", "space_group": "Cc", "property": "Pockels effect", "method": {"name": "r²SCAN perturbation theory for χ⁽²⁾, the Raman tensors, the Born charges and the vibrations at Γ, in a clamped cell at 0 K and at low optical frequency", "program": "The DFT code, with our own scripts for combining those by Veithen, Gonze and Ghosez's formula", "known_error": "In our tests on ten bulk crystals with gaps over 1.5 eV in r²SCAN, a main entry was typically 16% from the measured one and 0.6 to 1.3 times it, but three or four times off against films of AlN and GaN, and other entries were rougher."}, "notes": ["r is in Voigt's notation, with x along a, y along b and z normal to both. Symmetry gives the entries that aren't listed, and all change sign in the inverted crystal.", "Each largest value is over all polarisations of the light and directions of the field. The field's sense, which isn't given, is the one that makes r positive, and its parts' signs follow that.", "A field E changes the refractive index n by −n³rE/2.", "The electrons' and the ions' parts are given for the six largest entries only.", "The remaining notes are on the crystal's structure and ground state.", "The gap in r²SCAN is typically 20 to 30% too narrow, by our tests."], "values": {"largest_r_pm_per_V": 2.66, "largest_n3r_pm_per_V": 34.2, "largest_n3r_over_the_permittivity_along_the_field_pm_per_V": 3.86, "of_the_largest_r": {"light_polarised": "at θ = 71° from z and φ = 120° from x", "field": "at θ = 69° from z and φ = 121° from x", "electrons_part_pm_per_V": 1.85, "ions_part_pm_per_V": 0.81, "clamped_permittivity_along_the_field": 8.85, "vibrations_that_give_most": [{"frequency_cm-1": 257, "part_pm_per_V": 0.38, "kinetic_energy": "72% on S and 21% on Zn"}, {"frequency_cm-1": 251, "part_pm_per_V": 0.12, "kinetic_energy": "74% on S and 17% on Zn"}]}, "r_pm_per_V": {"r33": -2.59, "r21": -1.88, "r11": 1.87, "r62": -1.84, "r23": 1.38, "r13": 1.34, "r42": 1.33, "r51": 1.32, "r53": -0.06, "r31": 0.01}, "electrons_parts_pm_per_V": {"r33": -1.77, "r21": -1.29, "r11": 1.31, "r62": -1.3, "r23": 0.92, "r13": 0.91}, "ions_parts_pm_per_V": {"r33": -0.82, "r21": -0.59, "r11": 0.55, "r62": -0.55, "r23": 0.46, "r13": 0.43}, "refractive_indices_for_light_polarised": {"at θ = 26° from z and φ = 180° from x": 2.332, "along b": 2.346, "at θ = 64° from z and φ = 0° from x": 2.347}}, "structure": {"cell": {"a": 6.787, "b": 11.804, "c": 6.76, "beta": 109.08}, "sites": [["Cd", "4a", 0, 0.0869, 0], ["Zn", "4a", 0.0004, 0.417, 0.0028], ["Zn", "4a", 0.0017, 0.2547, 0.5038], ["S", "4a", 0.1053, 0.4185, 0.3696], ["S", "4a", 0.1357, 0.2625, 0.8717], ["S", "4a", 0.1386, 0.0947, 0.3946]], "relaxed_in": "r²SCAN", "starting_structure": "a calculated one from the Alexandria database"}, "ground_state": {"method": "r²SCAN", "program": "dft", "energy_above_hull_meV_per_atom": 10, "magnetic_order": "none"}, "notes_on_the_results": {"notes": ["The electrons' response keeps r²SCAN's own gap, which is about 2.2 eV on its k-mesh, though a mesh can miss the band edges. The cell is clamped, as above its acoustic resonances, so the part that a piezoelectric strain adds is left out.", "The product n³r is largest for about the same light and field as r.", "The ratio of n³r to the clamped permittivity along the field is largest for about the same light and field as r."]}, "run_times": {"this_property": ["r²SCAN DFPT Raman tensors and χ⁽²⁾ with their ground state (12 atoms, 4×4×4 k-mesh, 6×6×6 k-mesh for the density and further k-points of its own for the field's response): 7.1 min on 16 vCPUs (AMD EPYC).", "r²SCAN DFPT Γ-point phonons, permittivity and Born charges with their ground state (12 atoms, 4×4×4 k-mesh, further k-points of its own for the field's response): 87 s on 16 vCPUs (AMD EPYC).", "Together these used 2.3 vCPU-hours."]}}